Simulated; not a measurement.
{"material": "amorphous La₀.₇Ti₀.₃O₁N₀.₄₃ on GaN", "family": "amorphous insulators on GaN and silicon carbide", "design": {"channel": "GaN", "host": "La", "guest": "Ti", "share": 0.3, "nitrogen": 0.3}, "what": "one periodic stack of amorphous La₀.₇Ti₀.₃O₁N₀.₄₃ and GaN(0001), with two interfaces", "formula": "Ga120La28Ti12H18N140O45", "method": "Quenched from the melt with the learned potential PET-MAD, and partly relaxed in r²SCAN with the channel's inner planes held. The barriers use this stack's line-up, HSE06 edges for the channel, and dielectric-dependent PBE0 edges for the vibrating glass. The channel is two mirrored halves, whose backs are capped with hydrogen and face each other across a gap.", "check_against_measurements": {"summary": "Barriers for holes were compared with 18 photoemission values from three groups, mostly of simple oxides on GaN. A change of insulator within one group's values was 0.63 eV off, against 1.03 eV for predicting no change, but among the metal oxides alone it was hardly better than predicting no change. Barriers for electrons failed the same check (1.6 eV off, no better than no change), and oxynitrides, the interface's own dipole and the other properties are unchecked.", "properties": {"barrier for holes": {"bar": "missed, with an error in a change of 0.63 eV, where 0.5 was allowed and predicting no change gives 1.03", "least_change_taken_as_resolved": "0.65 eV"}}, "failed": {"barrier for electrons": "an error in a change of 1.63 eV, against a bar of 0.50 and 1.60 for predicting no change"}}, "known_limit": "Against 12 measured cases on GaN and SiC, ten of this method's conduction edges were within about 0.8 eV, as often high as low. MgO's was about 3 eV too low, and that of an oxide of Al and Ti 1.5 eV too high. So a change in the barrier for electrons between insulators was no better than predicting none.", "caveats": ["By our own rule, a cell is partly crystallised if its cations' strongest Bragg peak is over half a perfect crystal's. Glassy ones have 0.15 to 0.4 of it, and some lie between.", "The hybrid's gaps of these glasses can miss those of real films by about 2 eV either way. Silica's is 9.9 eV against a measured 8.9 (Afanas'ev and Stesmans, 2000), and MgO's barriers on GaN are 2.3 eV for holes and 0.1 for electrons, against a measured 1.2 and 2.8 (Supardan and colleagues, 2019)."], "against_photoemission": "This very pair wasn't compared. In the check's La₂O₃ on GaN, the barrier for holes is 0.97 eV below one group's measured value. Nitrogen moves the valence edge, and this design may miss by another amount.", "quench_ps": 13.8, "partly_crystallised": false, "strongest_bragg_peak_of_the_cations": 0.198, "barriers_ev": {"electrons": 1.684, "holes": -1.238}, "r2scan_gap_at_one_k_point_ev": 0.947, "largest_force_left_ev_angstrom": 0.397, "structure_from_learned_potential": {"lattice_angstrom": [[9.567, 5.524, 0.0], [-9.567, 5.524, 0.0], [0.0, 0.0, 47.71]], "sites_fractional": [["Ga", 0.9986, 0.5006, 0.5862], ["Ga", 0.1692, 0.8354, 0.5883], ["Ga", 0.0255, 0.0126, 0.5881], ["Ga", 0.1662, 0.3426, 0.5872], ["Ga", 0.3366, 0.6721, 0.5888], ["Ga", 0.315, 0.1615, 0.5869], ["Ga", 0.4973, 0.498, 0.5876], ["Ga", 0.6696, 0.8388, 0.5818], ["Ga", 0.4986, 0.0078, 0.587], ["Ga", 0.6618, 0.327, 0.5868], ["Ga", 0.8323, 0.6678, 0.5878], ["Ga", 0.8393, 0.1727, 0.5935], ["N", 0.1692, 0.6692, 0.5746], ["N", 0.3303, 0.0019, 0.5741], ["N", 0.1658, 0.1819, 0.5713], ["N", 0.3364, 0.5067, 0.5741], ["N", 0.503, 0.8408, 0.5744], ["N", 0.4922, 0.3281, 0.5753], ["N", 0.6658, 0.6678, 0.5752], ["N", 0.8445, 0.0045, 0.5785], ["N", 0.6717, 0.1646, 0.5747], ["N", 0.8281, 0.4995, 0.5745], ["N", 0.0008, 0.8347, 0.5752], ["N", 0.996, 0.3335, 0.5748], ["Ga", 0.1672, 0.6671, 0.5335], ["Ga", 0.3327, 0.0001, 0.5331], ["Ga", 0.167, 0.169, 0.5318], ["Ga", 0.3332, 0.5004, 0.5334], ["Ga", 0.4984, 0.8338, 0.5328], ["Ga", 0.4986, 0.3321, 0.5337], ["Ga", 0.6665, 0.6652, 0.5329], ["Ga", 0.8373, 0.0037, 0.534], ["Ga", 0.6682, 0.1663, 0.5338], ["Ga", 0.8327, 0.4996, 0.5333], ["Ga", 0.0004, 0.8335, 0.5337], ["Ga", 0.9992, 0.3326, 0.5338], ["N", 0.0, 0.5, 0.5202], ["N", 0.1667, 0.8333, 0.5202], ["N", 0.0, 0.0, 0.5202], ["N", 0.1667, 0.3333, 0.5202], ["N", 0.3333, 0.6667, 0.5202], ["N", 0.3333, 0.1667, 0.5202], ["N", 0.5, 0.5, 0.5202], ["N", 0.6667, 0.8333, 0.5202], ["N", 0.5, 0.0, 0.5202], ["N", 0.6667, 0.3333, 0.5202], ["N", 0.8333, 0.6667, 0.5202], ["N", 0.8333, 0.1667, 0.5202], ["Ga", 0.0, 0.5, 0.4792], ["Ga", 0.1667, 0.8333, 0.4792], ["Ga", 0.0, 0.0, 0.4792], ["Ga", 0.1667, 0.3333, 0.4792], ["Ga", 0.3333, 0.6667, 0.4792], ["Ga", 0.3333, 0.1667, 0.4792], ["Ga", 0.5, 0.5, 0.4792], ["Ga", 0.6667, 0.8333, 0.4792], ["Ga", 0.5, 0.0, 0.4792], ["Ga", 0.6667, 0.3333, 0.4792], ["Ga", 0.8333, 0.6667, 0.4792], ["Ga", 0.8333, 0.1667, 0.4792], ["N", 0.1667, 0.6667, 0.4658], ["N", 0.3333, 1.0, 0.4658], ["N", 0.1667, 0.1667, 0.4658], ["N", 0.3333, 0.5, 0.4658], ["N", 0.5, 0.8333, 0.4658], ["N", 0.5, 0.3333, 0.4658], ["N", 0.6667, 0.6667, 0.4658], ["N", 0.8333, 1.0, 0.4658], ["N", 0.6667, 0.1667, 0.4658], ["N", 0.8333, 0.5, 0.4658], ["N", 0.0, 0.8333, 0.4658], ["N", 1.0, 0.3333, 0.4658], ["Ga", 0.1667, 0.6667, 0.4248], ["Ga", 0.3333, 1.0, 0.4248], ["Ga", 0.1667, 0.1667, 0.4248], ["Ga", 0.3333, 0.5, 0.4248], ["Ga", 0.5, 0.8333, 0.4248], ["Ga", 0.5, 0.3333, 0.4248], ["Ga", 0.6667, 0.6667, 0.4248], ["Ga", 0.8333, 1.0, 0.4248], ["Ga", 0.6667, 0.1667, 0.4248], ["Ga", 0.8333, 0.5, 0.4248], ["Ga", 0.0, 0.8333, 0.4248], ["Ga", 1.0, 0.3333, 0.4248], ["N", 0.0, 0.5, 0.4114], ["N", 0.1667, 0.8333, 0.4114], ["N", 0.0, 0.0, 0.4114], ["N", 0.1667, 0.3333, 0.4114], ["N", 0.3333, 0.6667, 0.4114], ["N", 0.3333, 0.1667, 0.4114], ["N", 0.5, 0.5, 0.4114], ["N", 0.6667, 0.8333, 0.4114], ["N", 0.5, 0.0, 0.4114], ["N", 0.6667, 0.3333, 0.4114], ["N", 0.8333, 0.6667, 0.4114], ["N", 0.8333, 0.1667, 0.4114], ["Ga", 0.0, 0.5, 0.3703], ["Ga", 0.1667, 0.8333, 0.3703], ["Ga", 0.0, 0.0, 0.3703], ["Ga", 0.1667, 0.3333, 0.3703], ["Ga", 0.3333, 0.6667, 0.3703], ["Ga", 0.3333, 0.1667, 0.3703], ["Ga", 0.5, 0.5, 0.3703], ["Ga", 0.6667, 0.8333, 0.3703], ["Ga", 0.5, 0.0, 0.3703], ["Ga", 0.6667, 0.3333, 0.3703], ["Ga", 0.8333, 0.6667, 0.3703], ["Ga", 0.8333, 0.1667, 0.3703], ["N", 0.1667, 0.6667, 0.3569], ["N", 0.3333, 1.0, 0.3569], ["N", 0.1667, 0.1667, 0.3569], ["N", 0.3333, 0.5, 0.3569], ["N", 0.5, 0.8333, 0.3569], ["N", 0.5, 0.3333, 0.3569], ["N", 0.6667, 0.6667, 0.3569], ["N", 0.8333, 1.0, 0.3569], ["N", 0.6667, 0.1667, 0.3569], ["N", 0.8333, 0.5, 0.3569], ["N", 0.0, 0.8333, 0.3569], ["N", 1.0, 0.3333, 0.3569], ["H", 0.3333, 1.0, 0.3355], ["H", 0.1667, 0.1667, 0.3355], ["H", 0.3333, 0.5, 0.3355], ["H", 0.5, 0.8333, 0.3355], ["H", 0.6667, 0.6667, 0.3355], ["H", 0.6667, 0.1667, 0.3355], ["H", 0.8333, 0.5, 0.3355], ["H", 0.0, 0.8333, 0.3355], ["H", 1.0, 0.3333, 0.3355], ["Ga", 0.0002, 0.5035, 0.9983], ["Ga", 0.1706, 0.8321, 0.0085], ["Ga", 0.0076, 0.0011, 0.9996], ["Ga", 0.1698, 0.3346, 0.9985], ["Ga", 0.3416, 0.6672, 0.0064], ["Ga", 0.3382, 0.1677, 0.9972], ["Ga", 0.5083, 0.4987, 0.0014], ["Ga", 0.6752, 0.8315, 0.997], ["Ga", 0.496, 0.983, 0.9956], ["Ga", 0.6637, 0.3251, 0.0011], ["Ga", 0.8339, 0.6646, 0.0106], ["Ga", 0.8362, 0.1648, 0.9963], ["N", 0.171, 0.6644, 0.0139], ["N", 0.3377, 0.9998, 0.0123], ["N", 0.1726, 0.1692, 0.0125], ["N", 0.338, 0.4985, 0.0136], ["N", 0.5089, 0.831, 0.014], ["N", 0.4998, 0.3279, 0.0143], ["N", 0.6696, 0.6685, 0.0153], ["N", 0.8393, 0.0004, 0.0119], ["N", 0.6639, 0.1547, 0.0115], ["N", 0.8339, 0.4965, 0.0145], ["N", 0.0034, 0.8316, 0.0153], ["N", 0.0012, 0.3357, 0.0115], ["Ga", 0.166, 0.664, 0.0562], ["Ga", 0.3379, 0.0041, 0.0546], ["Ga", 0.1683, 0.1677, 0.0537], ["Ga", 0.3333, 0.4977, 0.0552], ["Ga", 0.5032, 0.8356, 0.0549], ["Ga", 0.4997, 0.332, 0.0547], ["Ga", 0.664, 0.6675, 0.056], ["Ga", 0.8337, 0.0007, 0.0533], ["Ga", 0.6668, 0.1639, 0.0532], ["Ga", 0.833, 0.4964, 0.0559], ["Ga", 0.0008, 0.8358, 0.057], ["Ga", 0.9995, 0.3322, 0.0533], ["N", 0.0, 0.5, 0.0679], ["N", 0.1667, 0.8333, 0.0679], ["N", 0.0, 0.0, 0.0679], ["N", 0.1667, 0.3333, 0.0679], ["N", 0.3333, 0.6667, 0.0679], ["N", 0.3333, 0.1667, 0.0679], ["N", 0.5, 0.5, 0.0679], ["N", 0.6667, 0.8333, 0.0679], ["N", 0.5, 0.0, 0.0679], ["N", 0.6667, 0.3333, 0.0679], ["N", 0.8333, 0.6667, 0.0679], ["N", 0.8333, 0.1667, 0.0679], ["Ga", 0.0, 0.5, 0.1089], ["Ga", 0.1667, 0.8333, 0.1089], ["Ga", 0.0, 0.0, 0.1089], ["Ga", 0.1667, 0.3333, 0.1089], ["Ga", 0.3333, 0.6667, 0.1089], ["Ga", 0.3333, 0.1667, 0.1089], ["Ga", 0.5, 0.5, 0.1089], ["Ga", 0.6667, 0.8333, 0.1089], ["Ga", 0.5, 0.0, 0.1089], ["Ga", 0.6667, 0.3333, 0.1089], ["Ga", 0.8333, 0.6667, 0.1089], ["Ga", 0.8333, 0.1667, 0.1089], ["N", 0.1667, 0.6667, 0.1223], ["N", 0.3333, 1.0, 0.1223], ["N", 0.1667, 0.1667, 0.1223], ["N", 0.3333, 0.5, 0.1223], ["N", 0.5, 0.8333, 0.1223], ["N", 0.5, 0.3333, 0.1223], ["N", 0.6667, 0.6667, 0.1223], ["N", 0.8333, 1.0, 0.1223], ["N", 0.6667, 0.1667, 0.1223], ["N", 0.8333, 0.5, 0.1223], ["N", 0.0, 0.8333, 0.1223], ["N", 1.0, 0.3333, 0.1223], ["Ga", 0.1667, 0.6667, 0.1633], ["Ga", 0.3333, 1.0, 0.1633], ["Ga", 0.1667, 0.1667, 0.1633], ["Ga", 0.3333, 0.5, 0.1633], ["Ga", 0.5, 0.8333, 0.1633], ["Ga", 0.5, 0.3333, 0.1633], ["Ga", 0.6667, 0.6667, 0.1633], ["Ga", 0.8333, 1.0, 0.1633], ["Ga", 0.6667, 0.1667, 0.1633], ["Ga", 0.8333, 0.5, 0.1633], ["Ga", 0.0, 0.8333, 0.1633], ["Ga", 1.0, 0.3333, 0.1633], ["N", 0.0, 0.5, 0.1767], ["N", 0.1667, 0.8333, 0.1767], ["N", 0.0, 0.0, 0.1767], ["N", 0.1667, 0.3333, 0.1767], ["N", 0.3333, 0.6667, 0.1767], ["N", 0.3333, 0.1667, 0.1767], ["N", 0.5, 0.5, 0.1767], ["N", 0.6667, 0.8333, 0.1767], ["N", 0.5, 0.0, 0.1767], ["N", 0.6667, 0.3333, 0.1767], ["N", 0.8333, 0.6667, 0.1767], ["N", 0.8333, 0.1667, 0.1767], ["Ga", 0.0, 0.5, 0.2177], ["Ga", 0.1667, 0.8333, 0.2177], ["Ga", 0.0, 0.0, 0.2177], ["Ga", 0.1667, 0.3333, 0.2177], ["Ga", 0.3333, 0.6667, 0.2177], ["Ga", 0.3333, 0.1667, 0.2177], ["Ga", 0.5, 0.5, 0.2177], ["Ga", 0.6667, 0.8333, 0.2177], ["Ga", 0.5, 0.0, 0.2177], ["Ga", 0.6667, 0.3333, 0.2177], ["Ga", 0.8333, 0.6667, 0.2177], ["Ga", 0.8333, 0.1667, 0.2177], ["N", 0.1667, 0.6667, 0.2312], ["N", 0.3333, 1.0, 0.2312], ["N", 0.1667, 0.1667, 0.2312], ["N", 0.3333, 0.5, 0.2312], ["N", 0.5, 0.8333, 0.2312], ["N", 0.5, 0.3333, 0.2312], ["N", 0.6667, 0.6667, 0.2312], ["N", 0.8333, 1.0, 0.2312], ["N", 0.6667, 0.1667, 0.2312], ["N", 0.8333, 0.5, 0.2312], ["N", 0.0, 0.8333, 0.2312], ["N", 1.0, 0.3333, 0.2312], ["H", 0.3333, 1.0, 0.2525], ["H", 0.1667, 0.1667, 0.2525], ["H", 0.3333, 0.5, 0.2525], ["H", 0.5, 0.8333, 0.2525], ["H", 0.6667, 0.6667, 0.2525], ["H", 0.6667, 0.1667, 0.2525], ["H", 0.8333, 0.5, 0.2525], ["H", 0.0, 0.8333, 0.2525], ["H", 1.0, 0.3333, 0.2525], ["O", 0.8149, 0.8748, 0.8769], ["O", 0.5257, 0.5818, 0.8367], ["O", 0.6362, 0.2887, 0.6244], ["N", 0.133, 0.3963, 0.8887], ["N", 0.5912, 0.5257, 0.7001], ["O", 0.3395, 0.3054, 0.7903], ["O", 0.6678, 0.9672, 0.9144], ["N", 0.6138, 0.9504, 0.6621], ["Ti", 0.9091, 0.5311, 0.8323], ["Ti", 0.3594, 0.7418, 0.7569], ["O", 0.4253, 0.2777, 0.8548], ["La", 0.1219, 0.1054, 0.7259], ["Ti", 0.4024, 0.4225, 0.6981], ["N", 0.5928, 0.1578, 0.8848], ["O", 0.1753, 0.0716, 0.6171], ["La", 0.1062, 0.7702, 0.7107], ["La", 0.3807, 0.3716, 0.9347], ["O", 0.0878, 0.2846, 0.8307], ["La", 0.7785, 0.5502, 0.9409], ["O", 0.9377, 0.7733, 0.9179], ["O", 0.0339, 0.9709, 0.9633], ["La", 0.9987, 0.7404, 0.7781], ["O", 0.3886, 0.2837, 0.6752], ["O", 0.8227, 0.3891, 0.9124], ["Ti", 0.3881, 0.4556, 0.768], ["La", 0.5669, 0.9707, 0.7117], ["N", 0.4805, 0.8572, 0.8508], ["La", 0.6854, 0.135, 0.7888], ["O", 0.7584, 0.9869, 0.8132], ["La", 0.1912, 0.9432, 0.9341], ["La", 0.2733, 0.047, 0.6597], ["O", 0.1025, 0.9889, 0.7709], ["La", 0.5319, 0.7615, 0.8111], ["O", 0.3082, 0.4978, 0.6775], ["O", 0.1777, 0.3747, 0.6257], ["La", 0.8794, 0.9586, 0.9287], ["O", 0.0042, 0.5503, 0.9614], ["La", 0.2144, 0.2354, 0.8663], ["La", 0.6243, 0.1493, 0.9344], ["O", 0.6825, 0.3363, 0.9635], ["La", 0.3661, 0.0832, 0.7697], ["O", 0.1569, 0.8165, 0.6277], ["O", 0.3349, 0.8717, 0.6778], ["La", 0.5592, 0.3943, 0.8157], ["O", 0.9936, 0.5115, 0.625], ["Ti", 0.544, 0.8207, 0.9377], ["La", 0.9977, 0.3815, 0.6693], ["La", 0.7414, 0.3982, 0.7288], ["O", 0.9483, 0.7163, 0.8256], ["O", 0.1915, 0.3635, 0.9604], ["La", 0.6919, 0.721, 0.731], ["N", 0.3698, 0.6837, 0.6279], ["N", 0.84, 0.2978, 0.8519], ["O", 0.1307, 0.0308, 0.8403], ["O", 0.146, 0.0756, 0.9046], ["O", 0.4503, 0.6682, 0.9128], ["O", 0.4689, 0.0117, 0.6261], ["La", 0.2947, 0.691, 0.8785], ["O", 0.9753, 0.6036, 0.6749], ["N", 0.8811, 0.6752, 0.7361], ["N", 0.4797, 0.9175, 0.7732], ["O", 0.7179, 0.1628, 0.74], ["Ti", 0.037, 0.3846, 0.8552], ["Ti", 0.4353, 0.8574, 0.6486], ["O", 0.5932, 0.4648, 0.9102], ["La", 0.7116, 0.0232, 0.8647], ["O", 0.5424, 0.5012, 0.9645], ["N", 0.7811, 0.9616, 0.7132], ["O", 0.2836, 0.0317, 0.7236], ["Ti", 0.9975, 0.663, 0.6397], ["La", 0.0719, 0.454, 0.7691], ["Ti", 0.3422, 0.5119, 0.6402], ["O", 0.5094, 0.1461, 0.8137], ["N", 0.9586, 0.3914, 0.723], ["La", 0.0111, 0.0885, 0.8023], ["La", 0.3989, 0.0487, 0.8553], ["O", 0.4919, 0.4915, 0.6267], ["Ti", 0.7353, 0.3415, 0.8771], ["O", 0.8906, 0.4771, 0.7941], ["N", 0.9922, 0.2022, 0.7596], ["Ti", 0.895, 0.1965, 0.7274], ["Ti", 0.6708, 0.1518, 0.6466], ["O", 0.464, 0.7379, 0.7269], ["O", 0.0048, 0.1977, 0.6925], ["N", 0.7075, 0.2645, 0.6778], ["La", 0.8617, 0.9907, 0.6684], ["O", 0.3178, 0.3584, 0.7331], ["N", 0.6811, 0.8116, 0.9582], ["La", 0.0111, 0.8367, 0.8689], ["O", 0.3502, 0.164, 0.9583], ["O", 0.0639, 0.9545, 0.6833], ["La", 0.647, 0.4427, 0.6575], ["N", 0.0857, 0.5696, 0.8465], ["O", 0.8358, 0.6599, 0.6274], ["La", 0.6336, 0.6287, 0.8775], ["O", 0.2309, 0.8603, 0.8886], ["N", 0.3239, 0.5784, 0.7788], ["O", 0.5746, 0.572, 0.7734], ["N", 0.8446, 0.1819, 0.6335], ["O", 0.8493, 0.1726, 0.9571], ["N", 0.1757, 0.7115, 0.7534], ["La", 0.0201, 0.3832, 0.9336], ["N", 0.4619, 0.9186, 0.9575], ["O", 0.5823, 0.281, 0.7643], ["N", 0.7469, 0.4939, 0.8549]]}, "structure_after_r2scan": {"lattice_angstrom": [[9.567, 5.524, 0.0], [-9.567, 5.524, 0.0], [0.0, 0.0, 47.71]], "sites_fractional": [["Ga", 0.9969, 0.4993, 0.5864], ["Ga", 0.1665, 0.8346, 0.5894], ["Ga", 0.0248, 0.011, 0.5889], ["Ga", 0.1641, 0.3399, 0.5879], ["Ga", 0.334, 0.669, 0.5902], ["Ga", 0.314, 0.1591, 0.588], ["Ga", 0.4949, 0.496, 0.5885], ["Ga", 0.6674, 0.8369, 0.5825], ["Ga", 0.4952, 0.005, 0.5876], ["Ga", 0.659, 0.3255, 0.5877], ["Ga", 0.8291, 0.665, 0.5875], ["Ga", 0.8356, 0.171, 0.5936], ["N", 0.1676, 0.6684, 0.5749], ["N", 0.3276, 0.9996, 0.5741], ["N", 0.165, 0.1803, 0.5716], ["N", 0.3342, 0.5048, 0.5745], ["N", 0.5004, 0.8382, 0.5748], ["N", 0.4903, 0.3271, 0.5754], ["N", 0.6628, 0.666, 0.5751], ["N", 0.8427, 0.0028, 0.5783], ["N", 0.668, 0.163, 0.5747], ["N", 0.826, 0.497, 0.5743], ["N", 0.9985, 0.8326, 0.5752], ["N", 0.9947, 0.3323, 0.5748], ["Ga", 0.1674, 0.6674, 0.5342], ["Ga", 0.3322, 0.9999, 0.5336], ["Ga", 0.1671, 0.1691, 0.5324], ["Ga", 0.3329, 0.5004, 0.5341], ["Ga", 0.4979, 0.8336, 0.5335], ["Ga", 0.498, 0.3318, 0.5343], ["Ga", 0.6659, 0.665, 0.5333], ["Ga", 0.8374, 0.0036, 0.5347], ["Ga", 0.6677, 0.1662, 0.5343], ["Ga", 0.8322, 0.499, 0.5336], ["Ga", 0.0004, 0.8335, 0.5342], ["Ga", 0.9993, 0.3325, 0.5342], ["N", 0.0, 0.5, 0.5202], ["N", 0.1667, 0.8333, 0.5202], ["N", 0.0, 0.0, 0.5202], ["N", 0.1667, 0.3333, 0.5202], ["N", 0.3333, 0.6667, 0.5202], ["N", 0.3333, 0.1667, 0.5202], ["N", 0.5, 0.5, 0.5202], ["N", 0.6667, 0.8333, 0.5202], ["N", 0.5, 0.0, 0.5202], ["N", 0.6667, 0.3333, 0.5202], ["N", 0.8333, 0.6667, 0.5202], ["N", 0.8333, 0.1667, 0.5202], ["Ga", 0.0, 0.5, 0.4792], ["Ga", 0.1667, 0.8333, 0.4792], ["Ga", 0.0, 0.0, 0.4792], ["Ga", 0.1667, 0.3333, 0.4792], ["Ga", 0.3333, 0.6667, 0.4792], ["Ga", 0.3333, 0.1667, 0.4792], ["Ga", 0.5, 0.5, 0.4792], ["Ga", 0.6667, 0.8333, 0.4792], ["Ga", 0.5, 0.0, 0.4792], ["Ga", 0.6667, 0.3333, 0.4792], ["Ga", 0.8333, 0.6667, 0.4792], ["Ga", 0.8333, 0.1667, 0.4792], ["N", 0.1667, 0.6667, 0.4658], ["N", 0.3333, 1.0, 0.4658], ["N", 0.1667, 0.1667, 0.4658], ["N", 0.3333, 0.5, 0.4658], ["N", 0.5, 0.8333, 0.4658], ["N", 0.5, 0.3333, 0.4658], ["N", 0.6667, 0.6667, 0.4658], ["N", 0.8333, 1.0, 0.4658], ["N", 0.6667, 0.1667, 0.4658], ["N", 0.8333, 0.5, 0.4658], ["N", 0.0, 0.8333, 0.4658], ["N", 1.0, 0.3333, 0.4658], ["Ga", 0.1667, 0.6667, 0.4248], ["Ga", 0.3333, 1.0, 0.4248], ["Ga", 0.1667, 0.1667, 0.4248], ["Ga", 0.3333, 0.5, 0.4248], ["Ga", 0.5, 0.8333, 0.4248], ["Ga", 0.5, 0.3333, 0.4248], ["Ga", 0.6667, 0.6667, 0.4248], ["Ga", 0.8333, 1.0, 0.4248], ["Ga", 0.6667, 0.1667, 0.4248], ["Ga", 0.8333, 0.5, 0.4248], ["Ga", 0.0, 0.8333, 0.4248], ["Ga", 1.0, 0.3333, 0.4248], ["N", 0.0, 0.5, 0.4114], ["N", 0.1667, 0.8333, 0.4114], ["N", 0.0, 0.0, 0.4114], ["N", 0.1667, 0.3333, 0.4114], ["N", 0.3333, 0.6667, 0.4114], ["N", 0.3333, 0.1667, 0.4114], ["N", 0.5, 0.5, 0.4114], ["N", 0.6667, 0.8333, 0.4114], ["N", 0.5, 0.0, 0.4114], ["N", 0.6667, 0.3333, 0.4114], ["N", 0.8333, 0.6667, 0.4114], ["N", 0.8333, 0.1667, 0.4114], ["Ga", 0.0, 0.5, 0.3703], ["Ga", 0.1667, 0.8333, 0.3703], ["Ga", 0.0, 0.0, 0.3703], ["Ga", 0.1667, 0.3333, 0.3703], ["Ga", 0.3333, 0.6667, 0.3703], ["Ga", 0.3333, 0.1667, 0.3703], ["Ga", 0.5, 0.5, 0.3703], ["Ga", 0.6667, 0.8333, 0.3703], ["Ga", 0.5, 0.0, 0.3703], ["Ga", 0.6667, 0.3333, 0.3703], ["Ga", 0.8333, 0.6667, 0.3703], ["Ga", 0.8333, 0.1667, 0.3703], ["N", 0.1667, 0.6667, 0.3569], ["N", 0.3333, 1.0, 0.3569], ["N", 0.1667, 0.1667, 0.3569], ["N", 0.3333, 0.5, 0.3569], ["N", 0.5, 0.8333, 0.3569], ["N", 0.5, 0.3333, 0.3569], ["N", 0.6667, 0.6667, 0.3569], ["N", 0.8333, 1.0, 0.3569], ["N", 0.6667, 0.1667, 0.3569], ["N", 0.8333, 0.5, 0.3569], ["N", 0.0, 0.8333, 0.3569], ["N", 1.0, 0.3333, 0.3569], ["H", 0.3333, 1.0, 0.3355], ["H", 0.1667, 0.1667, 0.3355], ["H", 0.3333, 0.5, 0.3355], ["H", 0.5, 0.8333, 0.3355], ["H", 0.6667, 0.6667, 0.3355], ["H", 0.6667, 0.1667, 0.3355], ["H", 0.8333, 0.5, 0.3355], ["H", 0.0, 0.8333, 0.3355], ["H", 1.0, 0.3333, 0.3355], ["Ga", 0.0003, 0.5053, 0.9979], ["Ga", 0.1705, 0.8295, 0.0068], ["Ga", 0.0074, 0.0051, 0.9994], ["Ga", 0.1698, 0.3389, 0.9971], ["Ga", 0.3455, 0.6857, 0.9977], ["Ga", 0.3397, 0.1652, 0.9977], ["Ga", 0.5015, 0.4968, 0.9993], ["Ga", 0.6695, 0.828, 0.9983], ["Ga", 0.4886, 0.9735, 0.9991], ["Ga", 0.6634, 0.3272, 0.0016], ["Ga", 0.835, 0.665, 0.0096], ["Ga", 0.8323, 0.1633, 0.9962], ["N", 0.17, 0.6636, 0.014], ["N", 0.3352, 0.9982, 0.0138], ["N", 0.1745, 0.1723, 0.0121], ["N", 0.3366, 0.5081, 0.0112], ["N", 0.5114, 0.8298, 0.0163], ["N", 0.4986, 0.3288, 0.0144], ["N", 0.6678, 0.6634, 0.0146], ["N", 0.8373, 0.9996, 0.012], ["N", 0.66, 0.153, 0.0115], ["N", 0.8344, 0.4972, 0.0148], ["N", 0.0042, 0.8337, 0.0144], ["N", 0.9981, 0.3343, 0.0112], ["Ga", 0.1675, 0.6639, 0.0549], ["Ga", 0.3362, 0.0028, 0.0548], ["Ga", 0.169, 0.169, 0.0532], ["Ga", 0.3334, 0.5017, 0.0528], ["Ga", 0.5012, 0.8328, 0.0553], ["Ga", 0.4992, 0.3327, 0.0544], ["Ga", 0.6634, 0.6665, 0.0553], ["Ga", 0.8329, 0.0003, 0.0531], ["Ga", 0.666, 0.1631, 0.0531], ["Ga", 0.8335, 0.497, 0.0556], ["Ga", 0.0014, 0.8359, 0.0562], ["Ga", 0.9996, 0.3326, 0.0527], ["N", 0.0, 0.5, 0.0679], ["N", 0.1667, 0.8333, 0.0679], ["N", 0.0, 0.0, 0.0679], ["N", 0.1667, 0.3333, 0.0679], ["N", 0.3333, 0.6667, 0.0679], ["N", 0.3333, 0.1667, 0.0679], ["N", 0.5, 0.5, 0.0679], ["N", 0.6667, 0.8333, 0.0679], ["N", 0.5, 0.0, 0.0679], ["N", 0.6667, 0.3333, 0.0679], ["N", 0.8333, 0.6667, 0.0679], ["N", 0.8333, 0.1667, 0.0679], ["Ga", 0.0, 0.5, 0.1089], ["Ga", 0.1667, 0.8333, 0.1089], ["Ga", 0.0, 0.0, 0.1089], ["Ga", 0.1667, 0.3333, 0.1089], ["Ga", 0.3333, 0.6667, 0.1089], ["Ga", 0.3333, 0.1667, 0.1089], ["Ga", 0.5, 0.5, 0.1089], ["Ga", 0.6667, 0.8333, 0.1089], ["Ga", 0.5, 0.0, 0.1089], ["Ga", 0.6667, 0.3333, 0.1089], ["Ga", 0.8333, 0.6667, 0.1089], ["Ga", 0.8333, 0.1667, 0.1089], ["N", 0.1667, 0.6667, 0.1223], ["N", 0.3333, 1.0, 0.1223], ["N", 0.1667, 0.1667, 0.1223], ["N", 0.3333, 0.5, 0.1223], ["N", 0.5, 0.8333, 0.1223], ["N", 0.5, 0.3333, 0.1223], ["N", 0.6667, 0.6667, 0.1223], ["N", 0.8333, 1.0, 0.1223], ["N", 0.6667, 0.1667, 0.1223], ["N", 0.8333, 0.5, 0.1223], ["N", 0.0, 0.8333, 0.1223], ["N", 1.0, 0.3333, 0.1223], ["Ga", 0.1667, 0.6667, 0.1633], ["Ga", 0.3333, 1.0, 0.1633], ["Ga", 0.1667, 0.1667, 0.1633], ["Ga", 0.3333, 0.5, 0.1633], ["Ga", 0.5, 0.8333, 0.1633], ["Ga", 0.5, 0.3333, 0.1633], ["Ga", 0.6667, 0.6667, 0.1633], ["Ga", 0.8333, 1.0, 0.1633], ["Ga", 0.6667, 0.1667, 0.1633], ["Ga", 0.8333, 0.5, 0.1633], ["Ga", 0.0, 0.8333, 0.1633], ["Ga", 1.0, 0.3333, 0.1633], ["N", 0.0, 0.5, 0.1767], ["N", 0.1667, 0.8333, 0.1767], ["N", 0.0, 0.0, 0.1767], ["N", 0.1667, 0.3333, 0.1767], ["N", 0.3333, 0.6667, 0.1767], ["N", 0.3333, 0.1667, 0.1767], ["N", 0.5, 0.5, 0.1767], ["N", 0.6667, 0.8333, 0.1767], ["N", 0.5, 0.0, 0.1767], ["N", 0.6667, 0.3333, 0.1767], ["N", 0.8333, 0.6667, 0.1767], ["N", 0.8333, 0.1667, 0.1767], ["Ga", 0.0, 0.5, 0.2177], ["Ga", 0.1667, 0.8333, 0.2177], ["Ga", 0.0, 0.0, 0.2177], ["Ga", 0.1667, 0.3333, 0.2177], ["Ga", 0.3333, 0.6667, 0.2177], ["Ga", 0.3333, 0.1667, 0.2177], ["Ga", 0.5, 0.5, 0.2177], ["Ga", 0.6667, 0.8333, 0.2177], ["Ga", 0.5, 0.0, 0.2177], ["Ga", 0.6667, 0.3333, 0.2177], ["Ga", 0.8333, 0.6667, 0.2177], ["Ga", 0.8333, 0.1667, 0.2177], ["N", 0.1667, 0.6667, 0.2312], ["N", 0.3333, 1.0, 0.2312], ["N", 0.1667, 0.1667, 0.2312], ["N", 0.3333, 0.5, 0.2312], ["N", 0.5, 0.8333, 0.2312], ["N", 0.5, 0.3333, 0.2312], ["N", 0.6667, 0.6667, 0.2312], ["N", 0.8333, 1.0, 0.2312], ["N", 0.6667, 0.1667, 0.2312], ["N", 0.8333, 0.5, 0.2312], ["N", 0.0, 0.8333, 0.2312], ["N", 1.0, 0.3333, 0.2312], ["H", 0.3333, 1.0, 0.2525], ["H", 0.1667, 0.1667, 0.2525], ["H", 0.3333, 0.5, 0.2525], ["H", 0.5, 0.8333, 0.2525], ["H", 0.6667, 0.6667, 0.2525], ["H", 0.6667, 0.1667, 0.2525], ["H", 0.8333, 0.5, 0.2525], ["H", 0.0, 0.8333, 0.2525], ["H", 1.0, 0.3333, 0.2525], ["O", 0.7798, 0.8745, 0.8816], ["O", 0.446, 0.5548, 0.844], ["O", 0.6253, 0.2832, 0.6246], ["N", 0.097, 0.3886, 0.8873], ["N", 0.5743, 0.4981, 0.7041], ["O", 0.3076, 0.3098, 0.799], ["O", 0.6159, 0.9481, 0.9195], ["N", 0.5979, 0.9462, 0.6632], ["Ti", 0.8734, 0.5479, 0.8347], ["Ti", 0.3338, 0.7326, 0.7575], ["O", 0.424, 0.2755, 0.8559], ["La", 0.0439, 0.0495, 0.7276], ["Ti", 0.3848, 0.3919, 0.701], ["N", 0.5471, 0.1403, 0.8898], ["O", 0.1741, 0.0647, 0.6168], ["La", 0.0806, 0.7378, 0.7137], ["La", 0.346, 0.3259, 0.9324], ["O", 0.0512, 0.2994, 0.8277], ["La", 0.7488, 0.54, 0.9395], ["O", 0.9147, 0.7764, 0.92], ["O", 0.0205, 0.9806, 0.9626], ["La", 0.9759, 0.75, 0.781], ["O", 0.3858, 0.2676, 0.6757], ["O", 0.7875, 0.3709, 0.9124], ["Ti", 0.3538, 0.4373, 0.7713], ["La", 0.5584, 0.9659, 0.7136], ["N", 0.4436, 0.8466, 0.8515], ["La", 0.6537, 0.1156, 0.7897], ["O", 0.7224, 0.9685, 0.8159], ["La", 0.1648, 0.9272, 0.9333], ["La", 0.2439, 0.0301, 0.6637], ["O", 0.08, 0.9955, 0.7743], ["La", 0.4981, 0.7438, 0.8133], ["O", 0.309, 0.4825, 0.679], ["O", 0.1739, 0.3658, 0.6263], ["La", 0.8426, 0.9522, 0.9316], ["O", 0.0007, 0.5526, 0.9611], ["La", 0.2313, 0.2914, 0.8571], ["La", 0.5931, 0.144, 0.9363], ["O", 0.6894, 0.3392, 0.9646], ["La", 0.3296, 0.0555, 0.7674], ["O", 0.1461, 0.8084, 0.6283], ["O", 0.3196, 0.8671, 0.6786], ["La", 0.5425, 0.3702, 0.8129], ["O", 0.987, 0.5083, 0.6248], ["Ti", 0.5049, 0.7887, 0.9397], ["La", 0.9732, 0.37, 0.6685], ["La", 0.7191, 0.403, 0.7352], ["O", 0.9226, 0.7348, 0.83], ["O", 0.1743, 0.3504, 0.9589], ["La", 0.6594, 0.7058, 0.7327], ["N", 0.3622, 0.6757, 0.6293], ["N", 0.7852, 0.2743, 0.8545], ["O", 0.1103, 0.0591, 0.8435], ["O", 0.1794, 0.0968, 0.906], ["O", 0.4197, 0.649, 0.9131], ["O", 0.4591, 0.0033, 0.6258], ["La", 0.2602, 0.6733, 0.8771], ["O", 0.9471, 0.5874, 0.6746], ["N", 0.8755, 0.706, 0.7378], ["N", 0.4673, 0.9082, 0.7714], ["O", 0.7018, 0.1709, 0.7408], ["Ti", 0.9847, 0.3706, 0.8557], ["Ti", 0.4199, 0.8515, 0.6498], ["O", 0.566, 0.4388, 0.909], ["La", 0.665, 0.0095, 0.8671], ["O", 0.5184, 0.4734, 0.9627], ["N", 0.7627, 0.9373, 0.715], ["O", 0.2276, 0.0017, 0.7223], ["Ti", 0.9834, 0.6562, 0.64], ["La", 0.0461, 0.4551, 0.7824], ["Ti", 0.3365, 0.5026, 0.6418], ["O", 0.4666, 0.1196, 0.8138], ["N", 0.9468, 0.4212, 0.7308], ["La", 0.9754, 0.0851, 0.8049], ["La", 0.3586, 0.0414, 0.857], ["O", 0.4877, 0.4875, 0.6273], ["Ti", 0.6838, 0.3269, 0.8787], ["O", 0.8308, 0.4864, 0.7973], ["N", 0.9613, 0.2146, 0.766], ["Ti", 0.8915, 0.2344, 0.7318], ["Ti", 0.6588, 0.1449, 0.6466], ["O", 0.4253, 0.7295, 0.7254], ["O", 0.9786, 0.2041, 0.6975], ["N", 0.7112, 0.2612, 0.6772], ["La", 0.8378, 0.9858, 0.6695], ["O", 0.3005, 0.3356, 0.7365], ["N", 0.6524, 0.7911, 0.9596], ["La", 0.9878, 0.8648, 0.8712], ["O", 0.3568, 0.1417, 0.9595], ["O", 0.0262, 0.9448, 0.6801], ["La", 0.638, 0.4315, 0.6601], ["N", 0.0451, 0.5542, 0.8442], ["O", 0.8242, 0.6505, 0.6266], ["La", 0.6008, 0.6148, 0.8781], ["O", 0.1898, 0.8394, 0.889], ["N", 0.2982, 0.571, 0.78], ["O", 0.5421, 0.5509, 0.7772], ["N", 0.8332, 0.177, 0.6331], ["O", 0.8329, 0.1596, 0.9571], ["N", 0.1585, 0.727, 0.7594], ["La", 0.9984, 0.3773, 0.933], ["N", 0.3948, 0.8358, 0.9666], ["O", 0.5436, 0.2654, 0.7662], ["N", 0.713, 0.4933, 0.8563]]}, "definitions": "The barrier for holes is the channel's valence edge less the insulator's, and that for electrons is the insulator's conduction edge less the channel's. By our own rule, the glass's valence edge passes over one filled level for every 20 anions, which in oxides usually puts it 0.2 to 0.7 eV under the highest, and with nitrogen can put it further. Its conduction edge passes over up to as many empty levels that are spread over fewer than ten atoms.", "run_times": ["r²SCAN and HSE06 on the channel's crystal (4 atoms): 11 s on 16 vCPUs (Intel Xeon).", "melt, quench and vibrations of the glass with PET-MAD, 6 runs (97 atoms): 1,618 to 2,582 s each on 4 vCPUs (AMD EPYC).", "r²SCAN relaxation of the glass in the DFT code, 6 runs (97 atoms): 433 to 887 s each on 16 vCPUs (AMD EPYC, Intel Xeon).", "levels of the glass in the DFT code, once with HSE06 and twice with dielectric-dependent PBE0, 6 runs (97 atoms): 292 to 486 s each on 16 vCPUs (AMD EPYC, Intel Xeon).", "melt and quench of the insulator on the channel with PET-MAD, 10 runs (273 atoms): 710 to 1,673 s each on 16 vCPUs (AMD EPYC, Intel Xeon).", "r²SCAN relaxation of the stack in the DFT code, 10 runs (363 atoms): 516 to 1,423 s each on 16 vCPUs (AMD EPYC, Intel Xeon)."]}